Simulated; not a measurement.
{"formula": "Cs2Cu2P6O18·8H2O", "space_group": "P-1", "property": "band gap", "method": {"name": "HSE06, without phonons or spin–orbit coupling", "program": "dft", "known_error": "In our tests on nine magnetic oxides of copper, HSE06's gap was always wider than the measured one, by 1.4 eV on average."}, "notes": ["Excitations within a partly filled d shell can absorb light far below this gap.", "Coordinates of k are in the reciprocal axes of the conventional cell.", "The remaining notes are on the crystal's structure and ground state.", "r²SCAN can choose the wrong magnetic order, or give one to a crystal that really has none."], "caution": "The crystal's structure or ground state is in some doubt; see the notes after the results.", "structure": {"cell": {"a": 7.557, "b": 8.606, "c": 9.801, "alpha": 101.9, "beta": 91.07, "gamma": 106.34}, "sites": [["Cs", "2i", 0.2251, 0.4139, 0.8293], ["Cu", "1a", 0, 0, 0], ["Cu", "1h", 0.5, 0.5, 0.5], ["H", "2i", 0.0342, 0.9021, 0.7453], ["H", "2i", 0.1147, 1.0027, 0.2408], ["H", "2i", 0.1641, 0.7779, 0.0378], ["H", "2i", 0.1781, 0.3106, 0.4586], ["H", "2i", 0.2558, 0.8808, 0.9248], ["H", "2i", 0.3094, 0.197, 0.4369], ["H", "2i", 0.3211, 0.3085, 0.1411], ["H", "2i", 0.3959, 0.1622, 0.0744], ["P", "2i", 0.2216, 0.7264, 0.5543], ["P", "2i", 0.3019, 0.6511, 0.2589], ["P", "2i", 0.4908, 1.0016, 0.2827], ["O", "2i", 0.0091, 0.0023, 0.7999], ["O", "2i", 0.0443, 0.721, 0.6188], ["O", "2i", 0.1386, 0.8371, 0.967], ["O", "2i", 0.1812, 0.6938, 0.3886], ["O", "2i", 0.1875, 0.6401, 0.1302], ["O", "2i", 0.2947, 0.3001, 0.4968], ["O", "2i", 0.3116, 0.2238, 0.0559], ["O", "2i", 0.3116, 0.0312, 0.3235], ["O", "2i", 0.3307, 0.6179, 0.5918], ["O", "2i", 0.3544, 0.9138, 0.5884], ["O", "2i", 0.3743, 0.5111, 0.2735], ["O", "2i", 0.4395, 0.9534, 0.8487], ["O", "2i", 0.4801, 0.8126, 0.2829]], "relaxed_in": "r²SCAN", "starting_structure": "a measured one from the Crystallography Open Database"}, "values": {"band_gap_eV": 4.61, "gap_type": "direct", "valence_top_at": "zone-boundary point k = (0.5, −0.5, 0)", "conduction_bottom_at": "zone-boundary point k = (0.5, −0.5, 0)", "least_direct_gap_eV": 4.61, "sizes_of_the_largest_moments_within_atomic_spheres_μB": {"Cu": 0.8}}, "ground_state": {"method": "r²SCAN", "program": "dft", "energy_above_hull_meV_per_atom": 28, "band_gap_eV": 1.64, "magnetic_order": "ferromagnetic", "kind_of_order_is_decided_in_this_method": false}, "notes_on_the_results": {"notes": ["Both edges belong to the minority spin.", "The remaining notes are on the crystal's structure and ground state.", "The magnetic order is undecided, since the lowest states are too close to rank with confidence.", "The gap depends on the order: in r²SCAN and on the same k-points, another state, with opposed spins and no net moment, has a gap that is 0.07 eV wider."]}, "run_times": {"this_property": ["HSE06 single point with band energies (52 atoms, 18 k-points, bands at 6 k-points, spin-polarised): 93 s on 32 vCPUs (AMD EPYC)."]}}